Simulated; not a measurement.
{"formula": "FePt4Au", "space_group": "P4/mmm", "property": "relaxed structure and formation energy", "method": {"name": "r²SCAN", "program": "dft", "known_error": "On magnetic metals in our tests, it missed measured formation enthalpies by 0.08 eV per atom and volumes by 2% on average. Its competing phases and elements may have used any of our builds. Put on one zero, their energies agreed within 0.13 meV per atom in nine of ten, but about one magnetic run in fifty ended in another state."}, "notes": ["A learned potential took the relaxation's first steps, and DFT finished it. No distortion of lower symmetry was looked for, except any that an order of spins or orbitals brings, so the crystal may be unstable against one.", "The values with spin–orbit coupling rest on a further run, with no atom moved and the spins started along c. All the others leave it out.", "The hull is built from a list of measured and predicted phases of these elements, in the same method. Most of those were relaxed by a learned potential and then loosely by DFT, which in a few left the potential's cell as it was.", "In our tests the cohesive energies of 22 transition metals missed by 0.4 eV per atom on average, and a compound carries its elements' errors in proportion.", "The states at the Fermi level are averaged over about 0.1 eV.", "A label such as Pt1 counts that element's sites, in the structure's order.", "The formation energy is relative to ferromagnetic bcc Fe, fcc Pt and fcc Au.", "Our list of phases has no other structure of this formula, so none was compared.", "r²SCAN puts the magnetic metals Cr, Fe and Co too low in energy beside many of their compounds, so one that has been made can seem unstable, most of all where that element is among its competing phases. In our tests, the formation energies of CoSb, Co₂P, Zr₂Co, HfCo₂, FeGe, FeSi and Cr₃Si lay about 0.1 to 0.2 eV per atom above measured ones, but those of Pt's alloys with Cr or Fe (CrPt₃, FePt, FePt₃ and Fe₃Pt) lay about as far below.", "r²SCAN can give a metal moments that are too large, or that the real one lacks, and can choose the wrong order."], "caution": "Some of these results are doubtful; see the notes after them.", "structure": {"cell": {"a": 2.764, "c": 11.933}, "sites": [["Fe", "1a", 0, 0, 0], ["Pt", "2g", 0, 0, 0.3221], ["Pt", "2h", 0.5, 0.5, 0.1504], ["Au", "1d", 0.5, 0.5, 0.5]], "relaxed_in": "r²SCAN", "before_relaxation": {"source": "a calculated one from the Alexandria database", "space_group": "P4/mmm", "cell": {"a": 2.773, "c": 12.115}, "sites": [["Fe", "1a", 0, 0, 0], ["Pt", "2g", 0, 0, 0.3212], ["Pt", "2h", 0.5, 0.5, 0.1496], ["Au", "1d", 0.5, 0.5, 0.5]]}}, "values": {"formation_energy_eV_per_atom": -0.127, "energy_above_hull_meV_per_atom": 85, "cohesive_energy_eV_per_atom": 5.26, "band_gap_eV": 0.0, "states_at_fermi_level_per_eV_per_atom": 0.6, "unenhanced_sommerfeld_coefficient_mJ_per_K2_per_mol_of_atoms": 1.41, "density_g_per_cm3": 18.82, "volume_Å3_per_atom": 15.2, "magnetic_order": "ferromagnetic", "kind_of_order_is_decided_in_this_method": false, "net_moment_μB_per_formula_unit": 4.23, "formation_energy_with_spin_orbit_eV_per_atom": -0.118, "band_gap_with_spin_orbit_eV": 0.0, "states_at_fermi_level_with_spin_orbit_per_eV_per_atom": 0.66, "dimensions_of_bonding": 3, "is_polar": false, "nearest_neighbours_Å": {"Fe–Pt": 2.65, "Au–Au": 2.76, "Pt–Pt": 2.76}, "neighbours": {"Fe": "8 Pt at 2.65 Å and 4 Fe at 2.76 Å [cuboctahedron]", "Pt1": "8 Pt (4 at 2.76 and 4 at 2.83 Å) and 4 Au at 2.89 Å [cuboctahedron]", "Pt2": "4 Fe at 2.65 Å and 8 Pt (4 at 2.76 and 4 at 2.83 Å) [cuboctahedron]", "Au": "4 Au at 2.76 Å and 8 Pt at 2.89 Å [cuboctahedron]"}, "lowest_mixture_of_other_formulas": [{"formula": "FePt5", "space_group": "Cmmm", "share_of_atoms": 0.5, "formation_energy_eV_per_atom": -0.225, "structure_is_from": "OQMD"}, {"formula": "FePt3", "space_group": "Pm-3m", "share_of_atoms": 0.333, "formation_energy_eV_per_atom": -0.297, "structure_is_from": "the Materials Project"}, {"formula": "Au", "share_of_atoms": 0.167}], "energy_above_that_mixture_meV_per_atom": 85}, "notes_on_the_results": {"notes": ["Another state ties with parallel spins, which are shown by convention.", "The magnetic order is undecided, since the lowest states are too close to rank with confidence."]}, "run_times": {"relaxation_and_ground_state": ["The learned potential PET-OMat, first guess at the structure, which DFT may not use (6 atoms): 7 s on 4 vCPUs (AMD EPYC).", "r²SCAN single point, 10 runs: from 10 s (6 atoms, 484 k-points, light settings) to 34 s (6 atoms, 1,296 k-points, spin-polarised) on 4 vCPUs, summing to 3.3 min.", "r²SCAN single point, 7 runs (spin-polarised): from 8 s (12 atoms, 256 k-points, light settings) to 31 s (24 atoms, 128 k-points, light settings) on 16 vCPUs, summing to 2.4 min.", "r²SCAN relaxation, 6 runs (spin-polarised): from 12 s (6 atoms, 392 k-points, 4 steps) to 38 s (12 atoms, 648 k-points, 4 steps) on 16 vCPUs, summing to 2.0 min.", "r²SCAN single point with band energies (6 atoms, 1,296 k-points, bands at 241 k-points, spin-polarised): 14 s on 16 vCPUs (AMD EPYC).", "r²SCAN single point with density of states (6 atoms, 363 k-points, 2,904-point k-mesh for the density of states, spin-polarised): 11 s on 16 vCPUs (AMD EPYC).", "r²SCAN+SOC single point with density of states (6 atoms, 363 k-points, 2,904-point k-mesh for the density of states): 27 s on 16 vCPUs (AMD EPYC).", "Together these used 99 vCPU-minutes."]}}